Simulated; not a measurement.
{"formula": "Ca2ScRh5Si2", "space_group": "P4/mbm", "property": "orbital make-up of the electronic states", "method": {"name": "r²SCAN, with Löwdin's projections of the states", "program": "our DFT code", "known_error": "In our tests on 61 crystals, our DFT code and VASP agreed within 0.05 eV on a centre and 1 point on a share nine times in ten, but another choice of orbitals often changes a share by 10 to 60% of itself, and typically moves a centre by 0.1 eV, or by 0.3 for an early metal's d and 0.7 for a metal's p."}, "notes": ["Our DFT code projects the states on free atoms' orbitals, made orthogonal by Löwdin's method, and our own script averages over energy, so counts and shares are approximate.", "A shell's centre is the mean energy of the middle 80% of its filled states, over all its element's atoms, and its marks are the means around their 10% and 90% points. Its count includes its share of the bonds, so a formally empty shell has one too.", "Energies are from the Fermi level, and states are counted down to −12 eV, or −17 for Sc 3d and Si 3p. A shell may have gaps between its marks, so its centre is a mean and needn't be a level. Weight in a distant band can pull a mark far out, and the centre too.", "Densities of states are of both spins, and are converged to about 5%, except beside narrow peaks and in dips. Those at the Fermi level are averaged over about 0.1 eV, so beside a steep edge they take in its tail.", "The rest of the states lies in shells that aren't named, such as most elements' outer s, or in no orbital, as between the atoms. Most metals' empty p shells aren't projected on, so their neighbours' counts and shares take in part of that weight.", "The empty d shell of Ca is projected on for the shares, and not for the counts.", "The d shells of Ca and Sc are wide enough to take in part of the neighbours' states, so their weight in the filled states and at the Fermi level can be too high."], "values": {"filled_shells": {"Sc 3d": {"electrons_per_atom": 1.7, "centre_eV": -2.08, "lower_mark_eV": -3.8, "upper_mark_eV": -0.4}, "Rh 4d": {"electrons_per_atom": 8.6, "centre_eV": -2.63, "lower_mark_eV": -4.7, "upper_mark_eV": -1.3}, "Si 3p": {"electrons_per_atom": 2.8, "centre_eV": -4.2, "lower_mark_eV": -5.8, "upper_mark_eV": -1.0}}, "states_at_the_fermi_level_per_eV_per_atom": 0.34, "mean_states_per_eV_per_atom_in_ranges_from_the_fermi_level": {"−1.5 to 0 eV": 0.61, "−0.3 to 0 eV": 0.36, "0 to 0.3 eV": 0.25, "0 to 1.5 eV": 0.41}, "shares_at_the_fermi_level_percent": {"Rh 4d": 42, "Si 3p": 18, "Ca 3d": 10, "Sc 3d": 9, "the rest": 20}, "states_at_the_fermi_level_per_eV_per_atom_of_its_element": {"Ca 3d": 0.18, "Sc 3d": 0.32, "Rh 4d": 0.29, "Si 3p": 0.3}}, "structure": {"cell": {"a": 10.07, "c": 3.269}, "sites": [["Ca", "4g", 0.1737, 0.6737, 0], ["Sc", "2a", 0, 0, 0], ["Rh", "2c", 0, 0.5, 0.5], ["Rh", "8j", 0.069, 0.2158, 0.5], ["Si", "4g", 0.375, 0.875, 0]], "relaxed_in": "r²SCAN", "starting_structure": "a calculated one from the Alexandria database"}, "ground_state": {"method": "r²SCAN", "program": "our DFT code", "energy_above_hull_meV_per_atom": 23, "magnetic_order": "none"}, "notes_on_the_results": {"notes": ["Within 1.5 eV of the Fermi level the density of states, per eV and atom and averaged over about 0.1 eV, is highest (1.49) at the lower end of that range. Within 1.5 eV of the Fermi level it is lowest (0.21) at +0.25 eV."]}, "run_times": {"this_property": ["Our DFT code, r²SCAN single point with density of states, 2 runs (20 atoms, 176 k-points, 980-point k-mesh for the density of states): 38 to 59 s each on 16 vCPUs.", "Of these, the runs added for the analysis of the shells (methods run: r²SCAN) used 10 vCPU-minutes.", "Of these, the runs added for the analysis of the Fermi level (methods run: r²SCAN) used 16 vCPU-minutes.", "A calculation may also rest on runs that weren't added for it."]}}